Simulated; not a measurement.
{"formula": "BaYFe2O5", "space_group": "P4/mmm", "property": "band gap and magnetic moments under pressure", "method": {"name": "r²SCAN+U (U = 2.5 eV on Fe), from cells of slightly less and more volume with the shape and atoms relaxed, at 0 K", "program": "dft", "known_error": "In our tests of r²SCAN on nine mostly stiff crystals without moments, the gap's dE/d ln V was on average 1.0 eV from the measured one and its dE/dP 7 meV per GPa, though a soft crystal's error per GPa can be many times that, and those tests say nothing of a magnet's slopes."}, "notes": ["The remaining notes are on the crystal's structure and ground state.", "A measured crystal that otherwise matches it is reported with a distortion to a lower symmetry, which the calculated one lacks.", "In our tests on oxides, the gap in r²SCAN with a U missed measured ones by 0.5 eV on average, and was about as often too wide as too narrow.", "r²SCAN+U can choose the wrong magnetic order, or give one to a crystal that really has none."], "caution": "The crystal's structure or ground state is in some doubt; see the notes after the results.", "structure": {"cell": {"a": 3.931, "c": 7.463}, "sites": [["Ba", "1a", 0, 0, 0], ["Y", "1b", 0, 0, 0.5], ["Fe", "2h", 0.5, 0.5, 0.2726], ["O", "1c", 0.5, 0.5, 0], ["O", "4i", 0, 0.5, 0.312]], "relaxed_in": "r²SCAN+U (U = 2.5 eV on Fe)", "starting_structure": "a calculated one from the Materials Project"}, "values": {"gap_slope_with_pressure_meV_per_GPa": 28.8, "gap_slope_with_log_volume_eV": -4.08, "least_direct_gap_slope_with_log_volume_eV": -4.61, "log_moment_slope_with_log_volume": 0.07, "hydrostatic_bulk_modulus_GPa": 142}, "ground_state": {"method": "r²SCAN+U", "program": "dft", "energy_above_hull_meV_per_atom": 36, "band_gap_eV": 1.0, "magnetic_order": "antiferromagnetic"}, "notes_on_the_results": {"notes": ["With 2% less and more volume (steps of 0.02 in ln V), and the shape and atoms relaxed, in the same magnetic order, the pressure changes by +2.96 and −2.71 GPa, which is a bulk modulus of 142 GPa. Each 1% of volume changes a by 0.23% and c by 0.54%.", "The r²SCAN+U gap changes by +81 meV when squeezed and by −82 meV when stretched, so dE/d ln V is −4.08 eV and dE/dP is 28.8 meV per GPa.", "The least direct gap changes by +95 meV when squeezed and by −90 meV when stretched, so its dE/d ln V is −4.61 eV and its dE/dP is 32.6 meV per GPa.", "The integral of the spin density's size, which is 0.93 μB per atom, changes by −0.14% when squeezed and by +0.12% when stretched, so d ln m/d ln V is 0.07.", "The remaining notes are on the crystal's structure and ground state.", "Another structure of this formula, one from the Materials Project in space group Pmma, lies 17 meV per atom below the crystal.", "The lowest calculated mixture of competing phases rests on the fitted energy of Fe, with which that metal's compounds are usually off by 0.1 eV for each of its atoms, and seldom by over 0.3. Alloys and other metal-rich compounds of Fe are left out in r²SCAN+U, and one of them might lower the mixture."]}, "run_times": {"this_property": ["r²SCAN+U relaxation in a fixed cell, 5 runs (18 atoms, 200 k-points, spin-polarised): from 16 s (3 steps) to 24 s (4 steps) on 16 vCPUs (AMD EPYC), summing to 97 s.", "r²SCAN+U single point with band energies, 3 runs (18 atoms, 200 k-points, spin-polarised): from 13 s (bands at 32 k-points) to 15 s (bands at 21 k-points) on 16 vCPUs (AMD EPYC), summing to 43 s.", "Together these used 37 vCPU-minutes."]}}